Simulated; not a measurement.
{"material": "amorphous SiO₂/largely crystalline HfO₂ with an oxide layer of Al", "family": "dipole layers between amorphous silica and largely crystalline hafnia", "design": {"dopant": "Al", "codopant": null, "share": 50}, "added_cations_1e14_per_cm2": {"Al": 7.26}, "method": "Learned potentials made this structure. NEP89 quenched the two films, and PET-MAD relaxed them, and then, with every mass set to 25 u, melted the middle of the stack at 5000 K, held it at 3200 K for 4.5 ps, cooled it to 1400 K in 9 ps and then to 100 K, and relaxed it. r²SCAN at 500 eV (PAW, Γ point, dipole correction) then relaxed it for up to 12 steps, towards 0.12 eV/Å. Atoms tagged 0 stayed where the potentials put them, and those tagged 2 moved as one body. The undoped stacks' and crystalline oxides' values were calculated beforehand in the DFT code, with the same PAW files. A threshold shift is the vacuum step of a blank, which is the same stack with a layer of HfO₂, less this stack's.", "check_against_measurements": "This method missed its check: for six elements, differences between mean shifts were 0.32 V off, where 0.25 was allowed and predicting no change gives 0.44. That supports a large change's direction, and not its size. The other quantities are unchecked. Measured with Al alone, in other stacks: +40 mV for each 10¹⁴/cm² (Suarez-Segovia et al., IEEE Electron Device Letters), and +0.12 V for 0.56 nm of its oxide (Zheng et al., IEEE Transactions on Electron Devices, 2022).", "limits": "There is no silicon channel, gate metal or fixed charge, and the layer was put at the interface by hand. The potentials have no explicit long-range electrostatics. PET-MAD's energies favour large dipoles more than r²SCAN's do, so it probably exaggerates differences between layers. The slab's free faces can set its gap. The melt's height is fixed by an assumed volume for each oxide, which the added thickness mostly repeats.", "note": "This is one small glass. Its step scatters from glass to glass by 0.6 to 1.2 V, depending on the layer, so only the mean of many is a prediction. A state's shares are as the DFT code divides it among the atoms, and another division would give other shares.", "zero_of_the_shifts": "The blank only adds HfO₂ to HfO₂, which should shift nothing, yet its vacuum step lies 0.26 ± 0.05 V from that of the stack with no layer, for an unknown cause. So the zero of these shifts is unsure by about that much, and those from the blank were mostly more negative than the measured ones.", "threshold_shift_of_all_cells_V": {"mean": 0.183, "standard_error": 0.08, "cells": 128, "mean_from_the_stack_with_no_layer": 0.448}, "r2SCAN": {"vacuum_step_hafnia_less_silica_eV": -0.699, "slab_gap_eV": 4.052, "highest_filled_state_shares": {"O": 0.95, "Si": 0.0, "Hf": 0.05, "Al": 0.0}, "lowest_empty_state_shares": {"O": 0.49, "Si": 0.02, "Hf": 0.44, "Al": 0.06}, "threshold_shift_V": -0.86, "largest_force_left_eV_per_angstrom": 0.084, "dopants": {"Al": {"effective_coordination_number": 4.33, "oxygen_bond_angstrom": 1.807, "share_of_its_oxygens_on_Si": 0.26, "share_of_its_oxygens_on_Hf": 0.74}}, "Si_O_Si_bridges": 43, "oxygens_on_one_Si": 10, "O_O_bonds": 0}, "structure_from_the_learned_potentials": {"cell_angstrom": [10.5, 10.5, 29.0], "elements": "O O Si O O O O Si Si O O Si O O O Si O O Si Si Si O O Si O O O Si O O Si Si O O O O O Si Si O O O Si Si O O Si O O Si O O O O O O O O O Si O Si Si O O O O Si Si O O Si O Hf O Hf O Hf Hf O O Hf Hf O O O O Hf O O O O O O O Hf O Hf O Hf O Hf O O Hf O O Hf O O O Hf O Hf O O O O O Hf O O O Hf O O O O Hf Hf O Hf Hf Hf O O O Hf O O O O O Hf Al O Al O Al Al Al O O O O O O O Al O O Al O Al", "tags": "01110100010100111001001000001100110001001010111011101010000110101111011111221112112122221122211211111212211122222222111112111212122112122221122211111111111111111111", "positions_angstrom": [[2.293, 9.936, 7.454], [7.81, 0.811, 10.324], [5.54, 8.786, 11.632], [2.951, 5.57, 11.062], [10.026, 10.475, 7.659], [9.127, 5.783, 12.102], [7.614, 9.796, 6.35], [3.198, 8.731, 6.86], [0.568, 2.601, 8.927], [2.245, 1.48, 12.821], [9.346, 1.275, 5.562], [1.708, 0.169, 13.586], [1.461, 1.271, 8.935], [9.196, 4.045, 5.694], [4.553, 2.486, 13.346], [6.798, 6.461, 9.923], [6.668, 8.595, 12.856], [6.15, 9.936, 8.506], [1.002, 10.329, 8.354], [7.916, 4.582, 11.979], [3.392, 6.002, 7.736], [3.493, 7.612, 8.013], [7.143, 4.788, 13.353], [0.441, 7.893, 6.06], [5.853, 1.203, 6.544], [0.282, 7.858, 7.701], [1.754, 5.787, 7.802], [6.083, 5.442, 7.002], [8.293, 7.09, 9.932], [5.596, 10.271, 10.931], [0.398, 6.431, 8.512], [9.341, 2.633, 6.483], [6.969, 5.046, 10.741], [3.554, 3.02, 10.913], [2.081, 8.043, 5.788], [0.166, 2.857, 7.385], [4.703, 9.292, 6.378], [2.975, 4.274, 10.034], [6.062, 10.117, 6.89], [10.09, 9.16, 5.478], [2.464, 4.063, 13.064], [6.029, 2.026, 9.005], [2.508, 5.631, 12.643], [9.2, 10.286, 6.254], [0.733, 9.547, 9.79], [1.49, 3.796, 9.553], [0.179, 9.707, 11.307], [9.614, 5.577, 7.916], [9.94, 0.646, 11.629], [3.234, 2.733, 12.496], [9.738, 2.537, 9.796], [6.267, 6.156, 8.444], [3.439, 6.441, 13.776], [4.55, 5.86, 6.535], [1.347, 9.604, 12.424], [10.116, 6.56, 5.548], [7.469, 5.895, 6.228], [5.995, 3.833, 7.005], [8.076, 2.392, 7.463], [6.347, 0.541, 9.702], [4.099, 8.634, 12.28], [9.087, 5.544, 6.339], [8.95, 1.757, 10.947], [3.85, 4.76, 8.706], [9.724, 8.419, 11.627], [1.091, 6.375, 12.826], [5.835, 7.56, 10.61], [9.516, 6.963, 10.978], [6.465, 2.39, 7.488], [8.41, 3.018, 11.863], [0.32, 6.532, 10.099], [6.647, 8.568, 14.474], [0.736, 7.42, 18.692], [6.607, 4.82, 15.214], [4.644, 0.501, 21.512], [8.136, 1.762, 23.091], [3.9, 9.81, 17.336], [1.285, 5.615, 19.478], [2.884, 3.107, 17.994], [6.382, 2.914, 23.52], [2.941, 4.406, 19.864], [10.376, 6.256, 14.374], [9.882, 4.348, 21.989], [7.008, 5.24, 17.148], [4.643, 5.75, 21.507], [9.889, 0.472, 23.465], [1.132, 0.506, 21.508], [4.638, 7.01, 23.088], [10.104, 8.201, 14.701], [8.433, 6.586, 18.741], [9.891, 8.163, 23.518], [8.139, 8.478, 21.705], [4.641, 8.477, 21.7], [6.406, 9.877, 19.938], [8.712, 8.72, 17.314], [4.637, 1.763, 23.091], [7.998, 2.37, 19.181], [4.643, 5.675, 19.247], [1.464, 5.329, 15.364], [7.102, 7.237, 17.409], [5.476, 7.342, 18.42], [1.133, 1.763, 23.09], [3.002, 6.941, 19.331], [1.133, 3.23, 21.698], [1.135, 7.014, 23.085], [2.864, 9.777, 19.66], [9.912, 6.334, 16.496], [8.194, 4.378, 18.953], [6.392, 0.472, 23.463], [4.636, 3.224, 21.696], [2.885, 5.721, 23.45], [9.889, 9.6, 21.992], [8.132, 5.756, 21.508], [2.884, 4.344, 21.986], [8.133, 3.229, 21.7], [1.127, 5.754, 21.505], [2.885, 9.826, 14.469], [8.841, 1.122, 16.203], [6.314, 4.62, 19.79], [9.892, 9.805, 15.849], [3.883, 4.954, 17.48], [2.886, 8.161, 23.516], [9.981, 4.648, 19.877], [4.767, 0.156, 19.032], [9.761, 10.088, 19.74], [6.386, 5.721, 23.464], [0.928, 9.674, 17.393], [6.386, 8.162, 23.522], [2.556, 8.267, 17.892], [6.392, 9.596, 21.994], [8.144, 0.505, 21.51], [1.084, 0.218, 19.275], [7.978, 0.481, 19.308], [6.384, 4.347, 21.991], [4.316, 1.982, 18.831], [9.884, 2.914, 23.518], [2.886, 0.471, 23.459], [8.137, 7.01, 23.092], [2.885, 2.912, 23.516], [9.339, 3.713, 17.356], [6.571, 0.408, 17.731], [1.138, 8.48, 21.694], [9.882, 5.722, 23.46], [2.889, 9.596, 21.991], [6.98, 0.886, 16.056], [5.051, 8.76, 14.911], [4.202, 10.175, 15.664], [7.468, 9.792, 15.151], [0.13, 4.698, 16.544], [3.222, 5.596, 15.801], [3.639, 8.206, 13.873], [7.098, 2.856, 15.587], [4.685, 4.486, 15.169], [3.056, 7.332, 16.261], [0.533, 0.425, 14.639], [1.315, 4.53, 17.812], [1.348, 1.945, 18.614], [3.091, 2.499, 16.136], [4.45, 2.631, 15.066], [5.256, 1.041, 15.471], [6.965, 7.111, 15.231], [8.861, 2.878, 15.899], [9.628, 4.224, 14.958], [9.736, 7.402, 17.884]]}, "structure_after_r2SCAN": {"cell_angstrom": [10.5, 10.5, 29.0], "elements": "O O Si O O O O Si Si O O Si O O O Si O O Si Si Si O O Si O O O Si O O Si Si O O O O O Si Si O O O Si Si O O Si O O Si O O O O O O O O O Si O Si Si O O O O Si Si O O Si O Hf O Hf O Hf Hf O O Hf Hf O O O O Hf O O O O O O O Hf O Hf O Hf O Hf O O Hf O O Hf O O O Hf O Hf O O O O O Hf O O O Hf O O O O Hf Hf O Hf Hf Hf O O O Hf O O O O O Hf Al O Al O Al Al Al O O O O O O O Al O O Al O Al", "tags": "01110100010100111001001000001100110001001010111011101010000110101111011111221112112122221122211211111212211122222222111112111212122112122221122211111111111111111111", "positions_angstrom": [[2.293, 9.936, 7.454], [7.75, 0.813, 10.381], [5.469, 8.758, 11.635], [2.968, 5.584, 10.999], [10.026, 10.475, 7.659], [9.157, 5.804, 12.05], [7.614, 9.796, 6.35], [3.198, 8.731, 6.86], [0.568, 2.601, 8.927], [2.286, 1.485, 12.716], [9.346, 1.275, 5.562], [1.757, 0.193, 13.512], [1.461, 1.271, 8.935], [9.196, 4.045, 5.694], [4.597, 2.546, 13.197], [6.779, 6.48, 9.92], [6.698, 8.621, 12.76], [6.15, 9.936, 8.506], [1.002, 10.329, 8.354], [7.945, 4.597, 11.93], [3.392, 6.002, 7.736], [3.493, 7.612, 8.013], [7.158, 4.864, 13.274], [0.441, 7.893, 6.06], [5.853, 1.203, 6.544], [0.282, 7.858, 7.701], [1.754, 5.787, 7.802], [6.083, 5.442, 7.002], [8.256, 7.156, 9.926], [5.501, 10.239, 10.902], [0.398, 6.431, 8.512], [9.341, 2.633, 6.483], [7.013, 5.045, 10.681], [3.551, 3.006, 10.818], [2.081, 8.043, 5.788], [0.166, 2.857, 7.385], [4.703, 9.292, 6.378], [2.96, 4.277, 10.001], [6.062, 10.117, 6.89], [10.09, 9.16, 5.478], [2.44, 4.063, 12.962], [6.029, 2.026, 9.005], [2.534, 5.642, 12.575], [9.2, 10.286, 6.254], [0.74, 9.533, 9.77], [1.459, 3.815, 9.548], [0.189, 9.718, 11.285], [9.614, 5.577, 7.916], [9.941, 0.652, 11.586], [3.244, 2.748, 12.402], [9.713, 2.512, 9.76], [6.267, 6.156, 8.444], [3.501, 6.363, 13.721], [4.55, 5.86, 6.535], [1.374, 9.616, 12.37], [10.116, 6.56, 5.548], [7.469, 5.895, 6.228], [5.995, 3.833, 7.005], [8.076, 2.392, 7.463], [6.302, 0.534, 9.719], [4.095, 8.556, 12.396], [9.087, 5.544, 6.339], [8.932, 1.755, 10.931], [3.85, 4.76, 8.706], [9.717, 8.446, 11.608], [1.155, 6.452, 12.737], [5.762, 7.526, 10.602], [9.499, 7.008, 10.94], [6.465, 2.39, 7.488], [8.433, 3.036, 11.847], [0.306, 6.553, 10.087], [6.695, 8.65, 14.371], [0.773, 7.43, 18.411], [6.632, 4.9, 15.133], [4.642, 0.547, 21.296], [8.134, 1.809, 22.875], [3.915, 9.891, 17.187], [1.285, 5.654, 19.263], [2.881, 3.151, 17.784], [6.38, 2.96, 23.304], [2.951, 4.456, 19.64], [10.359, 6.325, 14.213], [9.88, 4.395, 21.773], [6.95, 5.346, 17.068], [4.642, 5.797, 21.291], [9.887, 0.518, 23.25], [1.131, 0.552, 21.292], [4.636, 7.056, 22.873], [10.103, 8.265, 14.561], [8.454, 6.67, 18.589], [9.89, 8.21, 23.302], [8.137, 8.525, 21.489], [4.639, 8.524, 21.484], [6.415, 9.921, 19.727], [8.72, 8.815, 17.173], [4.635, 1.809, 22.876], [7.999, 2.414, 18.982], [4.645, 5.735, 19.04], [1.454, 5.438, 15.239], [7.102, 7.341, 17.301], [5.446, 7.442, 18.261], [1.132, 1.81, 22.874], [3.002, 6.995, 19.107], [1.131, 3.276, 21.483], [1.133, 7.06, 22.869], [2.866, 9.805, 19.463], [9.838, 6.383, 16.308], [8.184, 4.432, 18.796], [6.391, 0.519, 23.247], [4.634, 3.271, 21.481], [2.884, 5.767, 23.235], [9.887, 9.647, 21.776], [8.13, 5.802, 21.292], [2.883, 4.39, 21.77], [8.132, 3.275, 21.485], [1.126, 5.8, 21.289], [2.917, 9.897, 14.422], [8.866, 1.207, 16.067], [6.293, 4.659, 19.604], [9.889, 9.877, 15.684], [3.834, 5.064, 17.261], [2.884, 8.207, 23.301], [9.987, 4.684, 19.676], [4.769, 0.239, 18.881], [9.777, 10.127, 19.537], [6.385, 5.767, 23.248], [0.958, 9.706, 17.209], [6.384, 8.209, 23.306], [2.587, 8.332, 17.682], [6.39, 9.642, 21.778], [8.142, 0.552, 21.294], [1.096, 0.261, 19.076], [7.994, 0.522, 19.101], [6.383, 4.394, 21.775], [4.332, 2.067, 18.637], [9.882, 2.961, 23.302], [2.884, 0.518, 23.243], [8.136, 7.057, 22.877], [2.883, 2.959, 23.3], [9.294, 3.818, 17.17], [6.568, 0.462, 17.543], [1.136, 8.527, 21.479], [9.881, 5.768, 23.245], [2.887, 9.643, 21.776], [7.024, 0.966, 15.899], [5.138, 8.871, 14.875], [4.256, 10.3, 15.538], [7.563, 9.884, 14.977], [0.111, 4.774, 16.37], [3.231, 5.656, 15.574], [3.632, 8.149, 14.044], [7.119, 2.938, 15.452], [4.74, 4.52, 15.032], [3.115, 7.492, 15.911], [0.548, 0.503, 14.512], [1.289, 4.54, 17.624], [1.365, 1.97, 18.378], [3.14, 2.528, 15.941], [4.531, 2.698, 14.914], [5.332, 1.123, 15.288], [7.012, 7.195, 15.126], [8.886, 2.946, 15.72], [9.669, 4.259, 14.773], [9.736, 7.468, 17.686]]}, "run_times": ["melt and quench of 2 cells with the learned potential PET-MAD, 64 runs (164 atoms): 2,243 to 5,578 s each on 4 vCPUs (AMD EPYC, Intel Xeon).", "r²SCAN relaxation, 128 runs (164 atoms): 92 to 671 s each on 16 vCPUs (AMD EPYC, Intel Xeon).", "HSE06 single point, 4 runs (164 atoms): 344 to 856 s each on 16 vCPUs (AMD EPYC, Intel Xeon)."]}